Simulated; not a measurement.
{"formula": "ZrI2", "space_group": "P2_1/m", "property": "point defect", "of": {"defect": "Se on I's site", "site": ["I", "2e", 0.9494, 0.25, 0.6466]}, "method": {"name": "r²SCAN+rVV10 supercell at one k-point, searched from several starting structures in PBEsol, corrected for its size, and set against HSE06's band edges", "program": "VASP 6.6.1, with our DFT code for the band edges and the permittivity, and pydefect 0.10.1 for the correction", "known_error": "Twenty-four acceptors' levels were 0.26 eV from measured ones on average, and mostly too deep; formation energies were 0.5 eV off for Schottky and Frenkel pairs, nearly all in halides, and a like calculation of neutral oxygen vacancies was 0.8 eV off."}, "notes": ["I₂ is taken as no richer than at 1000 K and 1 bar, and all else is at 0 K."], "caution": "Some of these results are doubtful; see the notes after them.", "structure": {"cell": {"a": 6.863, "b": 3.75, "c": 15.07, "beta": 95.69}, "sites": [["Zr", "2e", 0.1866, 0.25, 0.497], ["Zr", "2e", 0.6877, 0.25, 0.0034], ["I", "2e", 0.1032, 0.25, 0.1092], ["I", "2e", 0.3877, 0.25, 0.8533], ["I", "2e", 0.5547, 0.25, 0.3908], ["I", "2e", 0.9494, 0.25, 0.6466]], "relaxed_in": "r²SCAN+rVV10", "starting_structure": "a measured one from the Crystallography Open Database"}, "values": {"host_band_gap_eV": 0.65, "stable_charges": [0, -1], "transition_levels": [{"charges": "0/-1", "above_valence_band_eV": 0.58, "below_conduction_band_eV": 0.08}], "formation_energy_with_fermi_level_at_valence_band_top_eV": {"0": 0.68, "-1": 1.26}, "formation_energy_with_fermi_level_in_mid_gap_eV": 0.68, "growth_for_these_energies": {"favours_the_defect": "most", "chemical_potentials_from_elements_at_0_K_eV": {"Se": -2.66, "I": -1.31}, "in_equilibrium_with": ["solid ZrI₃ from the Materials Project", "solid ZrSe from the Materials Project"]}, "unpaired_electrons": {"0": 1, "-1": 0}}, "ground_state": {"method": "r²SCAN+rVV10", "program": "our DFT code", "energy_above_hull_meV_per_atom": 0, "magnetic_order": "none"}, "notes_on_the_results": {"notes": ["Charges from +1 to −1 were calculated, in a supercell of 48 atoms whose images lie 10.2 Å apart. There, at one mean-value k-point, away from Γ, VASP relaxed ten defect structures with PBEsol, and then, with r²SCAN+rVV10, the best at each charge that the defect held. A relaxation stops, often at its first step in the second functional, once it is predicted to gain under 4 meV more in the first or 8 meV in the second, and that gain is counted. One that runs out of steps may have up to 50 meV left. The size correction (after Kumagai and Oba) uses a static permittivity taken as 5 to 25 by axis. In our DFT code's perturbation theory with r²SCAN a polar vibration is too near zero in frequency to fix the permittivity, and that vibration is taken as real and very soft. That functional gives this crystal a direct gap of only 0.40 eV, so the permittivity is a rough one, from a coarse k-mesh that avoids the points of high symmetry. Of three sites it is on the one that is lowest at a charge of −1, by 0.04 and 0.26 eV in PBEsol. Its other charges were started only there, and on another site its levels may differ. Of the four sites that I has, only three were calculated.", "Aligned by the mean electrostatic potential, HSE06's valence-band top lies 0.23 eV below r²SCAN+rVV10's, and its conduction-band bottom 0.14 eV above r²SCAN+rVV10's, whose gap is 0.28 eV with the supercell's settings. These values leave out spin–orbit coupling, which hardly changes the ground state's gap. Unless it is said below, a deep level stays put while those edges move, so its depth changes by that edge's shift.", "No positive state was found to be stable in the gap (though the crossing (+1/0) lies only 0.05 eV inside the valence band).", "At a charge of −1, it has 3 Zr at 2.68 Å, where I had 3 Zr at 2.91 to 2.94 Å, and lies 0.3 Å off the site. At a charge of 0, with one unpaired electron and 39% of the atoms' spin on one Zr, it has 3 Zr at 2.66 Å, where I had 3 Zr at 2.91 to 2.94 Å, and lies 0.4 Å off the site.", "These numbers aren't settled, and are only for information. With the Fermi level at the valence-band top, the formation energy came out at 0.73 eV at a charge of +1.", "The level (0/−1) lies inside r²SCAN's own conduction band, and would leave the gap if it moved with that edge to HSE06's. The level (0/−1) lies so near the conduction-band bottom that the charge −1 may not be stable. Only the nearest neighbours are listed, so longer bonds may be left out.", "The remaining notes are on the crystal's structure and ground state.", "In r²SCAN+rVV10, a gap as narrow as this crystal's is often half the real one, or less."]}, "run_times": {"this_property": ["Our DFT code, r²SCAN single point, 2 runs (12 atoms): 16 s (24 k-points) and 30 s (100 k-points) on 4 vCPUs (AMD EPYC).", "Our DFT code, r²SCAN single point with band energies (12 atoms, 60 k-points, bands at 126 k-points): 21 s on 16 vCPUs (AMD EPYC).", "Our DFT code, r²SCAN single point with band energies, 2 runs (12 atoms, 60 k-points): 29 s (bands at 24 k-points) and 29 s (bands at 15 k-points) on 4 vCPUs (AMD EPYC).", "Our DFT code, HSE06 single point with band energies, 3 runs (12 atoms, 40 k-points): from 3.2 min (bands at 9 k-points) to 3.4 min (bands at 8 k-points) on 32 vCPUs (AMD EPYC), summing to 9.8 min.", "Our DFT code, r²SCAN single point with band energies (12 atoms, 70 k-points, bands at 4 k-points): 17 s on 4 vCPUs (AMD EPYC).", "Our DFT code, r²SCAN DFPT permittivity and Born charges with their ground state (12 atoms, 24 k-points): 4.2 min on 16 vCPUs (AMD EPYC).", "Our DFT code, r²SCAN DFPT Γ-point phonons with their ground state (12 atoms, 24 k-points): 13 min on 16 vCPUs (AMD EPYC).", "pydefect, finite-size charge corrections, 10 runs: 2 to 4 s each on 4 vCPUs, summing to 27 s.", "Its runs, timed or not, include those on the perfect crystal, and any on an element, but not those behind its hull of competing phases."]}}